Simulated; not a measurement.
{"formula": "Ca3Al2P4", "space_group": "C2/c", "property": "infrared spectrum", "method": {"name": "r²SCAN, from the harmonic vibrations at Γ and the Born charges", "program": "dft", "known_error": "In our tests of r²SCAN on 200 measured infrared and Raman lines of 41 crystals, half of the frequencies were within 1.6% and nine in ten within 7%, soft ones worst, but no intensity was compared with a measurement."}, "notes": ["By symmetry, the optical modes are 13Ag + 14Bg, seen in Raman spectra alone; and 12Au + 12Bu, seen in infrared spectra alone.", "The lines are at their harmonic, transverse frequencies. Stability away from Γ wasn't calculated. Intensities are areas, averaged over directions and for a mole of the formula as it's written. A relative one has the largest as 100, and is null where symmetry forbids the line. Brackets give the direction of the field that is absorbed. Only the main shares of the kinetic energy are given. A line with no motion named may still stretch bonds.", "The remaining notes are on the crystal's structure and ground state.", "The gap in r²SCAN is typically 20 to 30% too narrow, by our tests."], "caution": "Some of these results are doubtful; see the notes after them.", "structure": {"cell": {"a": 12.635, "b": 9.821, "c": 6.46, "beta": 90.41}, "sites": [["Ca", "4e", 0, 0.0986, 0.25], ["Ca", "8f", 0.1206, 0.3709, 0.972], ["Al", "8f", 0.2036, 0.124, 0.5891], ["P", "8f", 0.1137, 0.3282, 0.4763], ["P", "8f", 0.1558, 0.0859, 0.936]], "relaxed_in": "r²SCAN", "starting_structure": "a calculated one from the Materials Project"}, "values": {"infrared_active_lines": 24, "strongest_line_cm-1": 403, "its_intensity_km_per_mol": 932, "total_intensity_km_per_mol": 5728, "highest_polar_longitudinal_frequency_cm-1": 456, "lines": [{"frequency_cm-1": 82, "symmetry": "Ag", "relative_intensity": null, "raman_active": true, "kinetic_energy": "Ca 99%"}, {"frequency_cm-1": 95, "symmetry": "Bu (⊥ b)", "relative_intensity": 38, "raman_active": false, "kinetic_energy": "Ca 77%, P 18%"}, {"frequency_cm-1": 102, "symmetry": "Bg", "relative_intensity": null, "raman_active": true, "kinetic_energy": "Ca 93%"}, {"frequency_cm-1": 107, "symmetry": "Au (∥ b)", "relative_intensity": 0, "raman_active": false, "kinetic_energy": "Ca 88%"}, {"frequency_cm-1": 122, "symmetry": "Ag", "relative_intensity": null, "raman_active": true, "kinetic_energy": "Ca 42%, P 41%, Al 16%"}, {"frequency_cm-1": 129, "symmetry": "Bu (⊥ b)", "relative_intensity": 2, "raman_active": false, "kinetic_energy": "Ca 46%, P 37%, Al 17%"}, {"frequency_cm-1": 133, "symmetry": "Au (∥ b)", "relative_intensity": 0, "raman_active": false, "kinetic_energy": "Ca 82%, P 17%"}, {"frequency_cm-1": 144, "symmetry": "Bg", "relative_intensity": null, "raman_active": true, "kinetic_energy": "Ca 46%, P 44%"}, {"frequency_cm-1": 146, "symmetry": "Bg", "relative_intensity": null, "raman_active": true, "kinetic_energy": "P 73%, Ca 25%"}, {"frequency_cm-1": 147, "symmetry": "Ag", "relative_intensity": null, "raman_active": true, "kinetic_energy": "P 58%, Ca 26%, Al 16%"}, {"frequency_cm-1": 150, "symmetry": "Au (∥ b)", "relative_intensity": 0, "raman_active": false, "kinetic_energy": "P 71%, Al 22%"}, {"frequency_cm-1": 154, "symmetry": "Bg", "relative_intensity": null, "raman_active": true, "kinetic_energy": "Ca 67%, P 25%"}, {"frequency_cm-1": 157, "symmetry": "Au (∥ b)", "relative_intensity": 2, "raman_active": false, "kinetic_energy": "Ca 45%, P 33%, Al 22%"}, {"frequency_cm-1": 165, "symmetry": "Bu (⊥ b)", "relative_intensity": 6, "raman_active": false, "kinetic_energy": "Ca 82%"}, {"frequency_cm-1": 168, "symmetry": "Ag", "relative_intensity": null, "raman_active": true, "kinetic_energy": "P 67%, Al 25%"}, {"frequency_cm-1": 175, "symmetry": "Bg", "relative_intensity": null, "raman_active": true, "kinetic_energy": "Ca 77%, P 17%"}, {"frequency_cm-1": 177, "symmetry": "Bu (⊥ b)", "relative_intensity": 27, "raman_active": false, "kinetic_energy": "P 51%, Ca 49%"}, {"frequency_cm-1": 181, "symmetry": "Bg", "relative_intensity": null, "raman_active": true, "kinetic_energy": "Ca 69%, P 24%"}, {"frequency_cm-1": 184, "symmetry": "Ag", "relative_intensity": null, "raman_active": true, "kinetic_energy": "Ca 62%, P 21%, Al 17%"}, {"frequency_cm-1": 189, "symmetry": "Ag", "relative_intensity": null, "raman_active": true, "kinetic_energy": "Ca 89%"}, {"frequency_cm-1": 194, "symmetry": "Au (∥ b)", "relative_intensity": 15, "raman_active": false, "kinetic_energy": "P 42%, Ca 41%, Al 17%"}, {"frequency_cm-1": 203, "symmetry": "Bu (⊥ b)", "relative_intensity": 3, "raman_active": false, "kinetic_energy": "P 62%, Ca 20%, Al 18%"}, {"frequency_cm-1": 204, "symmetry": "Ag", "relative_intensity": null, "raman_active": true, "kinetic_energy": "P 45%, Ca 39%, Al 16%"}, {"frequency_cm-1": 210, "symmetry": "Bg", "relative_intensity": null, "raman_active": true, "kinetic_energy": "P 49%, Al 35%, Ca 16%"}, {"frequency_cm-1": 219, "symmetry": "Bu (⊥ b)", "relative_intensity": 46, "raman_active": false, "kinetic_energy": "Ca 42%, P 41%, Al 18%"}, {"frequency_cm-1": 225, "symmetry": "Au (∥ b)", "relative_intensity": 4, "raman_active": false, "kinetic_energy": "Ca 49%, P 43%"}, {"frequency_cm-1": 236, "symmetry": "Au (∥ b)", "relative_intensity": 38, "raman_active": false, "kinetic_energy": "P 62%, Ca 35%"}, {"frequency_cm-1": 236, "symmetry": "Bu (⊥ b)", "relative_intensity": 5, "raman_active": false, "kinetic_energy": "Ca 61%, P 34%"}, {"frequency_cm-1": 237, "symmetry": "Bg", "relative_intensity": null, "raman_active": true, "kinetic_energy": "P 56%, Al 25%, Ca 19%"}, {"frequency_cm-1": 245, "symmetry": "Ag", "relative_intensity": null, "raman_active": true, "kinetic_energy": "P 58%, Al 31%"}, {"frequency_cm-1": 248, "symmetry": "Bg", "relative_intensity": null, "raman_active": true, "kinetic_energy": "P 49%, Ca 41%"}, {"frequency_cm-1": 251, "symmetry": "Bu (⊥ b)", "relative_intensity": 53, "raman_active": false, "kinetic_energy": "P 61%, Ca 23%, Al 17%"}, {"frequency_cm-1": 263, "symmetry": "Au (∥ b)", "relative_intensity": 17, "raman_active": false, "kinetic_energy": "P 59%, Al 33%"}, {"frequency_cm-1": 269, "symmetry": "Ag", "relative_intensity": null, "raman_active": true, "kinetic_energy": "P 65%, Ca 19%, Al 16%"}, {"frequency_cm-1": 284, "symmetry": "Bg", "relative_intensity": null, "raman_active": true, "kinetic_energy": "P 43%, Ca 35%, Al 22%"}, {"frequency_cm-1": 311, "symmetry": "Au (∥ b)", "relative_intensity": 47, "raman_active": false, "kinetic_energy": "P 81%, Al 18%", "motion": "stretches Al–P"}, {"frequency_cm-1": 317, "symmetry": "Ag", "relative_intensity": null, "raman_active": true, "kinetic_energy": "P 74%, Al 26%", "motion": "stretches Al–P"}, {"frequency_cm-1": 322, "symmetry": "Bu (⊥ b)", "relative_intensity": 11, "raman_active": false, "kinetic_energy": "P 85%"}, {"frequency_cm-1": 327, "symmetry": "Bg", "relative_intensity": null, "raman_active": true, "kinetic_energy": "Al 51%, P 42%", "motion": "stretches Al–P"}, {"frequency_cm-1": 335, "symmetry": "Ag", "relative_intensity": null, "raman_active": true, "kinetic_energy": "P 72%, Al 26%", "motion": "stretches Al–P"}, {"frequency_cm-1": 343, "symmetry": "Bg", "relative_intensity": null, "raman_active": true, "kinetic_energy": "P 85%", "motion": "stretches Al–P"}, {"frequency_cm-1": 373, "symmetry": "Bu (⊥ b)", "relative_intensity": 16, "raman_active": false, "kinetic_energy": "Al 66%, P 32%", "motion": "stretches Al–P"}, {"frequency_cm-1": 374, "symmetry": "Au (∥ b)", "relative_intensity": 16, "raman_active": false, "kinetic_energy": "Al 62%, P 37%", "motion": "stretches Al–P"}, {"frequency_cm-1": 390, "symmetry": "Bu (⊥ b)", "relative_intensity": 76, "raman_active": false, "kinetic_energy": "Al 62%, P 35%", "motion": "stretches Al–P"}, {"frequency_cm-1": 392, "symmetry": "Bg", "relative_intensity": null, "raman_active": true, "kinetic_energy": "Al 59%, P 39%", "motion": "stretches Al–P"}, {"frequency_cm-1": 403, "symmetry": "Au (∥ b)", "relative_intensity": 100, "raman_active": false, "kinetic_energy": "P 59%, Al 40%", "motion": "stretches Al–P"}, {"frequency_cm-1": 409, "symmetry": "Ag", "relative_intensity": null, "raman_active": true, "kinetic_energy": "P 57%, Al 43%", "motion": "stretches Al–P"}, {"frequency_cm-1": 410, "symmetry": "Bu (⊥ b)", "relative_intensity": 92, "raman_active": false, "kinetic_energy": "P 53%, Al 45%", "motion": "stretches Al–P"}, {"frequency_cm-1": 416, "symmetry": "Au (∥ b)", "relative_intensity": 0, "raman_active": false, "kinetic_energy": "Al 53%, P 45%", "motion": "stretches Al–P"}, {"frequency_cm-1": 423, "symmetry": "Ag", "relative_intensity": null, "raman_active": true, "kinetic_energy": "Al 66%, P 33%", "motion": "stretches Al–P"}, {"frequency_cm-1": 435, "symmetry": "Bg", "relative_intensity": null, "raman_active": true, "kinetic_energy": "Al 50%, P 49%", "motion": "stretches Al–P"}]}, "ground_state": {"method": "r²SCAN", "program": "dft", "energy_above_hull_meV_per_atom": 0, "magnetic_order": "none"}, "notes_on_the_results": {"notes": ["The second strongest line, at 410 cm⁻¹, is 92% as strong as the strongest, so a small error could make them change places.", "The Born charges, as means over directions and each element's atoms, are 2.40 for Ca, 2.25 for Al and −2.92 for P."]}, "run_times": {"this_property": ["r²SCAN DFPT Γ-point phonons, permittivity and Born charges with their ground state (18 atoms, 48 k-points, 96-point k-mesh for the field's response in a reduced basis): 6.2 min on 16 vCPUs (AMD EPYC)."]}}